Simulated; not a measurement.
{"formula": "La2NiGeO6", "space_group": "P2_1/c", "property": "effective masses", "method": {"name": "r²SCAN+U without spin–orbit coupling or phonons, as the bare bands' conductivity masses, averaged over each edge's carriers at 300 K", "program": "The DFT code and BoltzTraP2 26.3.1", "known_error": "We have no test on magnets, whose masses depend strongly on the functional and the U."}, "notes": ["A carrier's mass is the harmonic mean over directions.", "The distance to the next band is the least at one k-point, among the states within 0.1 eV of the edge.", "The masses are averaged over magnetic domains.", "The moments are held in their order, which a real crystal may have lost at 300 K. Another order, even of nearly the same energy, can halve or double a heavy mass.", "These masses can depend strongly on the U, and with the same U two codes differed by a quarter in one of our tests. Real carriers in such a crystal may hop as small polarons, which are left out.", "The remaining notes are on the crystal's structure and ground state.", "In our tests on oxides of divalent Mn or Ni, the gap in r²SCAN with a U was mostly too narrow, by up to 1.8 eV.", "r²SCAN+U can choose the wrong magnetic order, or give one to a crystal that really has none."], "structure": {"cell": {"a": 5.525, "b": 5.492, "c": 9.522, "beta": 125.26}, "sites": [["La", "4e", 0.2553, 0.023, 0.75], ["Ni", "2a", 0, 0, 0], ["Ge", "2d", 0.5, 0, 0.5], ["O", "4e", 0.1907, 0.0092, 0.2611], ["O", "4e", 0.2741, 0.7149, 0.0375], ["O", "4e", 0.3256, 0.2335, 0.0381]], "relaxed_in": "r²SCAN+U (U = 2.4 eV on Ni)", "starting_structure": "a calculated one from the Alexandria database"}, "values": {"electron_mass_mₑ": 2.3, "electron_masses_by_direction_mₑ": {"normal to the ab plane": 1.6, "along a": 2.9, "along b": 2.9}, "electron_density_of_states_mass_mₑ": 2.9, "effective_density_of_conduction_states_at_300_K_per_cm3": 1.2e+20, "distance_to_the_next_conduction_band_of_its_spin_eV": 0.14, "hole_mass_mₑ": 1.4, "hole_masses_by_direction_mₑ": {"at 2° from the normal to the ab plane": 0.92, "across that direction": 1.8}, "hole_density_of_states_mass_mₑ": 2.6, "effective_density_of_valence_states_at_300_K_per_cm3": 1e+20, "distance_to_the_next_valence_band_of_its_spin_eV": 0.08}, "ground_state": {"method": "r²SCAN+U", "program": "dft", "energy_above_hull_meV_per_atom": 0, "magnetic_order": "antiferromagnetic"}, "notes_on_the_results": {"notes": ["The magnetic cell is twice as large as the crystal's primitive cell. That folds the bands, so the next band can be the same one, brought from another wavevector."]}, "run_times": {"this_property": ["r²SCAN+U single point with band energies, 7 runs (40 atoms, 96 k-points, spin-polarised): from 72 s (bands at 56 k-points) to 3.9 min (bands at 265 k-points) on 16 vCPUs (AMD EPYC), summing to 19 min.", "BoltzTraP2, band interpolation and Boltzmann transport (40 atoms, 18 bands, 573 irreducible k-points): 7 s on 4 vCPUs (AMD EPYC).", "Together these used 5.1 vCPU-hours."]}}